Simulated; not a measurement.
{"formula": "MnTaTe4", "space_group": "C2/m", "property": "plasma frequency and Fermi velocity", "method": {"name": "r²SCAN+rVV10", "program": "The DFT code and BoltzTraP2 26.3.1", "known_error": "In our tests on 28 metals, its plasma frequencies missed the measured ones by 13% in the median and were mostly too high, most of all in the magnets Fe and FeSn, at 1.7 and 2.6 times the measured."}, "notes": ["BoltzTraP2 interpolated the bands from 914 irreducible k-points. The sums over the Fermi surface are at 300 K, without spin–orbit coupling. The plasma frequency is Drude's, unscreened. All electrons are taken to have one mean free path λ, which isn't calculated. Correlations that make electrons heavier are left out.", "These are the figures of the magnetic order that is given, and can change much with that order.", "The remaining notes are on the crystal's structure and ground state.", "r²SCAN+rVV10 can give a metal moments that are too large, or that the real one lacks, and can choose the wrong order."], "structure": {"cell": {"a": 14.588, "b": 3.801, "c": 6.765, "beta": 117.16}, "sites": [["Mn", "2a", 0, 0, 0], ["Ta", "2d", 0, 0.5, 0.5], ["Te", "4i", 0.1292, 0, 0.7969], ["Te", "4i", 0.3735, 0, 0.7071]], "relaxed_in": "r²SCAN+rVV10", "starting_structure": "a calculated one from the Alexandria database"}, "values": {"plasma_frequency_eV": 2.72, "rms_fermi_velocity_1e5_m_per_s": 4.58, "resistivity_times_mean_free_path_1e-16_ohm_m2": 32.6, "lowest_plasma_frequency_eV": 1.96, "highest_plasma_frequency_eV": 3.14, "resistivity_times_mean_free_path_along_best_axis_1e-16_ohm_m2": 25.8, "resistivity_times_mean_free_path_along_worst_axis_1e-16_ohm_m2": 59.2, "spin_polarisation_of_current_percent": 60}, "ground_state": {"method": "r²SCAN+rVV10", "program": "dft", "energy_above_hull_meV_per_atom": 40, "magnetic_order": "ferromagnetic"}, "notes_on_the_results": {"notes": ["The plasma frequency is 3.14 eV along b, 2.92 at 4° from c and 1.96 at 4° from the normal to the bc plane, with a root mean square of 2.72.", "The resistivity times λ is 25.8 × 10⁻¹⁶ Ω m² along b, 27.4 at 3° from c and 59.2 at 3° from the normal to the bc plane, with a harmonic mean of 32.6.", "The mean plasma frequency is 2.43 eV for the majority spin and 1.22 eV for the minority spin, which add in squares. In these sums the two spins have 0.30 and 0.07 states per eV and atom, with root-mean-square velocities of 4.57 and 4.63 × 10⁵ m/s. With one relaxation time, the current's spin polarisation is 60%, in favour of the majority spin."]}, "run_times": {"this_property": ["r²SCAN+rVV10 single point with band energies, 5 runs (6 atoms, 512 k-points, spin-polarised): from 16 s (bands at 121 k-points) to 60 s (bands at 914 k-points) on 16 vCPUs (Intel Xeon), summing to 2.8 min.", "BoltzTraP2, band interpolation and Boltzmann transport, 3 runs (6 atoms, 10 bands): from 4 s (121 irreducible k-points) to 7 s (914 irreducible k-points) on 4 vCPUs (Intel Xeon), summing to 16 s.", "Together these used 46 vCPU-minutes."]}}